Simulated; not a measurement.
{"film": "amorphous In–Ga–Zn oxide (In:Ga:Zn = 3:2:1)", "defect": "one added H", "series": "Added H atoms in amorphous In–Ga–Zn oxide (In:Ga:Zn = 3:2:1), from site to site", "method": "Plane-wave PAW DFT in our DFT code, at the one k-point (¼, ¼, ¼) and at the film's own fixed lattice. r²SCAN found the structures, with the middle of a smooth cutoff at 330 eV in the searches and then at 540 eV. HSE06, DD-PBE0 and HISS are single points at those structures, at 510 eV. DD-PBE0 has 1/ε∞ = 0.267 of exact exchange, by the film's calculated ε∞, and HISS is a double range-separated hybrid. An even number of electrons was relaxed without spin, and then tested for a lower magnetic state in r²SCAN, but in the hybrids only at saddles with a narrow gap. \"HSE06, relaxed\" is no single point, but has each structure converged again in HSE06. At each charge DFT relaxed starting structures about the site, and for a full shell that stayed there a learned potential proposed more. The lowest form at the site was taken, which needn't be the lowest in the cell. Where hops were searched, it then settled, step by step, into any lower minimum that it reaches with its electrons kept, either over less than 0.2 eV or, if that minimum is no hop away, by a way no higher than its lowest hop. Values are for the settled form unless they say otherwise. H was searched throughout one sphere, of radius 3.5 Å about an O, so its forms lie at different places. At +1 it's a hydroxyl. At −1 it was searched as H⁻ on metal, and separately as a hydroxyl beside two electrons that metals trap within 4.2 Å of the H, and a level takes the lower of those in each method unless it says otherwise. That second search mostly began by drawing two metals together as the O between them made way. It had no learned potential, hops or settling, so how fast its form arises is unknown, and charge 0 wasn't started from it. A hop moves an O or H by over 1.5 Å to another site, or changes what an H is bonded to. It keeps any trapped electrons at every minimum and saddle on its way, and in r²SCAN has a barrier back of at least 0.15 eV. Its barrier is r²SCAN's highest saddle over the start, with no zero-point energy or correction for images. Where it has several, those within 0.1 eV of that one were tested too, and some lower ones, as where its prefactor is large. Its rate adds the waiting time over any of them that lengthens the wait by a quarter or more in some method. An untested one may still be the slowest. A rate is along that one way, and counts no time in any minimum but the start. A hop's end may fall further. A single hop may be undone, so these aren't the activation energies of diffusion. Climbing-image nudged elastic bands (NEBs) ran towards the likeliest neighbouring minima. A saddle was sought at each hump, and any that converged was relaxed down both sides, until saddles, or NEBs with no hump, joined the two ends, or a few rounds had run. The lowest hops found are given, with each sort of end in turn. Rates are from harmonic transition-state theory with quantum modes and no thermal expansion, times Skodje and Truhlar's tunnelling factor for a parabolic barrier. A prefactor is one saddle's rate divided by exp(−barrier/kT), so it includes the zero-point energy, which the barrier leaves out. Every method's rate has r²SCAN's prefactor, in which any other mode within 15 cm⁻¹ of zero counts as 15. The modes are the whole cell's, at the lower cutoff. Structures and charges are r²SCAN's. In, Ga and Zn count as bonded to O within 2.65, 2.35 and 2.5 Å, and to H within 2.45, 2.2 and 2.25. A bond to O is broken or made if it passes that by 0.15 Å on both sides. Coordinates are in Å from the O, the vacant site, the H or the middle of two H.", "film's_making": "The film is modelled by 8 cubic, periodic and stoichiometric cells of 174 atoms, with no surface and no hydrogen of their own. A learned potential cooled each from a melt, at 10 K/ps from 1,900 to 700 K, at no pressure. r²SCAN relaxed the cells to zero pressure, though a cube keeps a shear stress of about 1 GPa, and aged them: it put a vacancy (neutral, and +2) or a proton at each O, or a hydride beside each metal atom, relaxed, undid that and relaxed again, and kept any form that was over 0.04 eV lower with no O–O or metal–metal bond. A wider search can still find lower ones. A sputtered or ALD film isn't made so, and its structure may differ.", "known_errors": "At 34 sites r²SCAN's search was repeated with twice the effort and another seed. Of their 50 lowest barriers, 37 stayed within 0.05 eV. The rest moved by a median of 24%, and three several-fold, mostly as the defect began in another form. At the full cutoff and with opposite finite differences, 12 hops' r²SCAN prefactors moved by 0.08 of a decade (root mean square; 20%), but the harmonic approximation itself wasn't tested. Converged again in cells eight times as large, in r²SCAN at the lower cutoff, 61 barriers moved by 0.10 eV (root mean square; 12% of their mean), and most where the defect rearranges the film widely. Nine more had saddles whose filled level lay over r²SCAN's conduction edge or within 0.3 eV of it, and at least four of those ionised. Even with their electrons kept at the defect, the nine fell by 25% on average (17% in HSE06 at those structures), and two by over 75%. At the same structures, 31 r²SCAN barriers differed in VASP by 0.05 eV (root mean square; 6%). Against the RPA at the same structures, 36 barriers of defects with H were on average 12% lower in r²SCAN, and 7 to 8% in HSE06 and DD-PBE0, while HISS's scattered by 12%. For 24 of bare vacancies, the root mean square difference was 5% in HSE06 and DD-PBE0, 10% in r²SCAN and 14% in HISS. ", "lab_check": "We found no measurement of single hops in a film, or of H⁻'s, so only H⁺'s long-range diffusion was tested. For H⁺ in crystalline In₂O₃, HSE06's diffusivity at 450 °C was 6 times the measured one, within our bar of 30 times, but its activation energy was 44% (0.21 eV) too high, which misses our bar of 25%. In amorphous InGaZnO₄, HSE06's diffusivity (a geometric mean of eight cells) was off from four measured ones by a factor of 12 (from the logarithms' root mean square), within the bar of 30, being about 12 times too low at 100 °C and 19 times too high at 400. Its activation energy was 54% (0.44 eV) over the slope through those four, which misses the bar of 25%, and the other methods' were 46 to 68% over. The search was widened after the first comparison, in which HSE06 had a factor of 14 and 61%. The four are from one study, by way of a later paper's figure, of films rich in H whose ratio we took to be 1:1:1, and don't lie on one line: deuterium's slope up to 200 °C is 0.89 eV, and H's from 300 °C is 1.29. In crystalline ZnO, where we set no bar as measured slopes disagree, HSE06's diffusivity at 300 °C was about 85 times two measured ones, which traps may lower. Models of films' anneals and transistors' drift that were built on like calculations have missed their tests against measurements.", "cell": {"atoms": "In36 Ga24 Zn12 O102", "side_Å": 13.07, "film's_density_g/cm³": 6.15}, "site": "cell 1, site 154, an O that was chosen at random, apart from its cell's others", "charges": [{"charge": "+1", "start": {"hydrogen_is": "a hydroxyl", "hydrogen": [{"nearest_O_Å": 0.975, "next_O_Å": 1.86, "between_those_O_Å": 2.8, "nearest_O's_metals": "Zn at 2.05 Å (5 O), In at 2.16 Å (6 O), In at 2.63 Å (6 O)", "Bader_charge_e": 0.58}]}, "search": "18 relaxations at neighbouring places, 37 NEBs and 42 saddles", "hops": [{"hop": "the proton moves to another O", "saddles_on_the_way": 1, "H_moves_Å": [3.6], "film's_change": {"furthest_move": "Zn by 1.28 Å", "move_over_0.5_Å": "1 Zn and 1 O", "bonds_broken": "2 Zn–O", "bonds_made": "1 Zn–O"}, "saddle": {"its_unstable_mode_moves_most": "H", "hydrogen": [{"nearest_O_Å": 1.158, "next_O_Å": 1.28, "between_those_O_Å": 2.36, "nearest_O's_metals": "Ga at 1.82 Å (4 O), In at 2.05 Å (6 O)", "Bader_charge_e": 0.61}], "atoms_within_3.5_Å_of_the_moving_H_xyz": "H 0.00 0.00 0.00; O 0.47 0.72 0.77; O -0.71 -1.03 -0.29; In -1.08 0.04 1.92; Zn 0.74 -2.19 -0.13; Ga 0.74 2.49 0.44; O -2.62 0.70 0.53; In -2.60 -0.85 -1.16; O 0.91 2.60 -1.43; O 2.26 -1.84 -1.16; O 1.24 -2.40 1.79; O 3.28 0.28 0.33", "imaginary_wavenumber_cm⁻¹": 768}, "end": {"hydrogen_is": "a hydroxyl", "hydrogen": [{"nearest_O_Å": 0.999, "next_O_Å": 1.66, "between_those_O_Å": 2.6, "nearest_O's_metals": "Ga at 1.86 Å (4 O), In at 2.09 Å (6 O)", "Bader_charge_e": 0.63}]}, "end_over_the_start_eV": {"r²SCAN": 0.74, "HSE06": 0.78, "DD-PBE0": 0.79, "HISS": 0.85, "HSE06, relaxed": 0.77}, "barrier_eV": {"r²SCAN": 1.19, "HSE06": 1.17, "DD-PBE0": 1.18, "HISS": 1.22, "HSE06, relaxed": 1.17}, "barrier's_range_across_methods": {"eV": 0.05, "percent_of_their_mean": 4}, "repeats": [{"method": "Exact exchange with RPA correlation in our DFT code, on r²SCAN's orbitals, with a screening cutoff of 200 eV and at the same k-point and structures. The program warns of so coarse a mesh, but in one InGaZnO₄ cell a 2×2×2 one moved a level and two barriers by under 0.01 eV (about 1% of a barrier).", "barrier_eV": 1.28}], "zero-point_change_eV": -0.11, "rates": {"100 °C": {"prefactor_THz": 340.0, "log10_of_the_rate_per_second": {"r²SCAN": -1.5, "HSE06": -1.3, "DD-PBE0": -1.5, "HISS": -2.0, "HSE06, relaxed": -1.3}, "range_in_decades": 0.7, "H's_rate_over_D's": 4.1}, "250 °C": {"prefactor_THz": 120.0, "log10_of_the_rate_per_second": {"r²SCAN": 2.6, "HSE06": 2.8, "DD-PBE0": 2.7, "HISS": 2.3, "HSE06, relaxed": 2.8}, "range_in_decades": 0.5, "H's_rate_over_D's": 2.8}, "400 °C": {"prefactor_THz": 70.0, "log10_of_the_rate_per_second": {"r²SCAN": 5.0, "HSE06": 5.1, "DD-PBE0": 5.0, "HISS": 4.7, "HSE06, relaxed": 5.1}, "range_in_decades": 0.4, "H's_rate_over_D's": 2.3}}}, {"hop": "the proton moves to another O", "saddles_on_the_way": 1, "H_moves_Å": [2.73], "film's_change": {"furthest_move": "Ga by 0.59 Å", "move_over_0.5_Å": "1 Ga and 1 O", "bonds_broken": "1 In–O", "bonds_made": "1 Ga–O"}, "saddle": {"its_unstable_mode_moves_most": "H", "hydrogen": [{"nearest_O_Å": 1.168, "next_O_Å": 1.33, "between_those_O_Å": 2.44, "nearest_O's_metals": "In at 2.13 Å (5 O), In at 2.22 Å (6 O), In at 2.59 Å (6 O)", "Bader_charge_e": 0.58}], "atoms_within_3.5_Å_of_the_moving_H_xyz": "H 0.00 0.00 0.00; O -0.67 -0.24 -0.92; O 0.49 0.78 0.96; In -1.15 1.74 -0.06; In 0.87 -1.41 -1.82; O 1.54 -1.87 0.78; O -2.42 0.46 1.46; Ga -0.09 -2.75 0.84; Zn 2.36 1.33 1.05; O 1.61 0.48 -2.67; Ga -1.46 -0.55 2.76; O -1.71 -2.20 1.56; O -0.02 -3.11 -0.96; Ga 1.68 -1.19 2.53; O -0.47 2.90 -1.75", "imaginary_wavenumber_cm⁻¹": 977}, "end": {"hydrogen_is": "a hydroxyl", "hydrogen": [{"nearest_O_Å": 0.97, "next_O_Å": 2.13, "between_those_O_Å": 2.76, "nearest_O's_metals": "In at 2.24 Å (6 O), In at 2.26 Å (6 O), In at 2.34 Å (6 O)", "Bader_charge_e": 0.56}]}, "end_over_the_start_eV": {"r²SCAN": 0.57, "HSE06": 0.58, "DD-PBE0": 0.58, "HISS": 0.62, "HSE06, relaxed": 0.56}, "barrier_eV": {"r²SCAN": 1.26, "HSE06": 1.26, "DD-PBE0": 1.28, "HISS": 1.36, "HSE06, relaxed": 1.27}, "barrier's_range_across_methods": {"eV": 0.11, "percent_of_their_mean": 8}, "zero-point_change_eV": -0.14, "rates": {"100 °C": {"prefactor_THz": 5000.0, "log10_of_the_rate_per_second": {"r²SCAN": -1.3, "HSE06": -1.4, "DD-PBE0": -1.6, "HISS": -2.7, "HSE06, relaxed": -1.4}, "range_in_decades": 1.4, "H's_rate_over_D's": 5.2}, "250 °C": {"prefactor_THz": 1300.0, "log10_of_the_rate_per_second": {"r²SCAN": 3.0, "HSE06": 2.9, "DD-PBE0": 2.8, "HISS": 2.0, "HSE06, relaxed": 2.9}, "range_in_decades": 1.0, "H's_rate_over_D's": 3.1}, "400 °C": {"prefactor_THz": 640.0, "log10_of_the_rate_per_second": {"r²SCAN": 5.4, "HSE06": 5.3, "DD-PBE0": 5.2, "HISS": 4.6, "HSE06, relaxed": 5.3}, "range_in_decades": 0.8, "H's_rate_over_D's": 2.4}}}, {"hop": "the proton moves to another O", "saddles_on_the_way": 1, "H_moves_Å": [4.86], "film's_change": {"furthest_move": "O by 0.58 Å", "move_over_0.5_Å": "1 O and 1 Ga", "bonds_broken": "1 In–O", "bonds_made": "1 In–O and 1 Ga–O"}, "saddle": {"its_unstable_mode_moves_most": "H", "hydrogen": [{"nearest_O_Å": 1.094, "next_O_Å": 1.35, "between_those_O_Å": 2.41, "nearest_O's_metals": "Zn at 1.92 Å (4 O), In at 2.14 Å (6 O), In at 2.31 Å (6 O)", "Bader_charge_e": 0.6}], "atoms_within_3.5_Å_of_the_moving_H_xyz": "H 0.00 0.00 0.00; O -0.75 0.60 0.53; O 0.79 -1.05 -0.31; In -0.91 -1.34 -1.48; In 0.86 -0.15 2.01; Zn -0.76 2.51 0.47; O 2.57 0.49 1.11; In -2.70 -0.19 0.90; Zn 2.71 -1.16 -0.06; O -2.60 -0.06 -1.47; O -0.27 0.17 -2.98; O -0.43 -1.70 2.47; O -2.04 -2.27 0.26; O -0.26 1.34 2.97; O -0.59 2.96 -1.43; Ga 2.55 2.20 0.43", "imaginary_wavenumber_cm⁻¹": 243}, "end": {"hydrogen_is": "a hydroxyl", "hydrogen": [{"nearest_O_Å": 0.97, "next_O_Å": 2.04, "between_those_O_Å": 2.61, "nearest_O's_metals": "Ga at 2.04 Å (5 O), In at 2.19 Å (6 O), In at 2.36 Å (6 O)", "Bader_charge_e": 0.58}]}, "end_over_the_start_eV": {"r²SCAN": 0.21, "HSE06": 0.29, "DD-PBE0": 0.3, "HISS": 0.41, "HSE06, relaxed": 0.26}, "barrier_eV": {"r²SCAN": 1.26, "HSE06": 1.23, "DD-PBE0": 1.24, "HISS": 1.27, "HSE06, relaxed": 1.24}, "barrier's_range_across_methods": {"eV": 0.04, "percent_of_their_mean": 3}, "zero-point_change_eV": -0.09, "rates": {"100 °C": {"prefactor_THz": 110.0, "log10_of_the_rate_per_second": {"r²SCAN": -3.0, "HSE06": -2.6, "DD-PBE0": -2.8, "HISS": -3.1, "HSE06, relaxed": -2.7}, "range_in_decades": 0.5, "H's_rate_over_D's": 2.4}, "250 °C": {"prefactor_THz": 53.0, "log10_of_the_rate_per_second": {"r²SCAN": 1.6, "HSE06": 1.8, "DD-PBE0": 1.7, "HISS": 1.5, "HSE06, relaxed": 1.8}, "range_in_decades": 0.4, "H's_rate_over_D's": 1.9}, "400 °C": {"prefactor_THz": 35.0, "log10_of_the_rate_per_second": {"r²SCAN": 4.1, "HSE06": 4.3, "DD-PBE0": 4.2, "HISS": 4.0, "HSE06, relaxed": 4.3}, "range_in_decades": 0.3, "H's_rate_over_D's": 1.7}}}]}, {"charge": "−1", "start": {"hydrogen_is": "H on metal", "hydrogen": [{"nearest_O_Å": 2.516, "its_metals": "Zn at 1.74 Å (4 O), In at 1.98 Å (4 O)", "Bader_charge_e": -0.44}]}, "search": "63 relaxations at neighbouring places, 27 NEBs and 41 saddles, after pooling with another search in this cell", "ionising": "It can give electrons to the conduction band, as it becomes a hydroxyl. In r²SCAN the lowest such way found has its top 0.88 eV over the start. That is only an upper bound, and has no rate, since the band lies well over its true edge at this k-point.", "hops": [{"hop": "H moves among the metals", "saddles_on_the_way": 2, "H_moves_Å": [3.09], "film's_change": {"furthest_move": "O by 1.25 Å", "move_over_0.5_Å": "7 O, 3 In and 1 Ga", "bonds_broken": "2 In–O and 1 Zn–O", "bonds_made": "5 In–O and 1 Ga–O"}, "saddle": {"its_unstable_mode_moves_most": "H", "hydrogen": [{"nearest_O_Å": 2.219, "its_metals": "In at 1.82 Å (5 O), In at 1.84 Å (4 O)", "Bader_charge_e": -0.41}], "atoms_within_3.5_Å_of_the_moving_H_xyz": "H 0.00 0.00 0.00; In 1.64 -0.80 0.00; In -0.46 1.08 1.41; O -2.03 0.84 -0.29; O 0.14 -1.85 -1.29; O 1.65 0.87 1.45; In -1.84 -0.95 -1.42; O -1.19 -0.35 2.72; O 2.45 0.71 -1.66; O -2.22 -2.20 0.36; Ga -1.94 2.27 -1.36", "imaginary_wavenumber_cm⁻¹": 273}, "end": {"hydrogen_is": "H on metal", "hydrogen": [{"nearest_O_Å": 2.438, "its_metals": "In at 1.81 Å (5 O), In at 2.06 Å (4 O)", "Bader_charge_e": -0.41}]}, "end_over_the_start_eV": {"r²SCAN": 0.32, "HSE06": 0.42, "DD-PBE0": 0.44, "HISS": 0.58, "HSE06, relaxed": 0.42}, "barrier_eV": {"r²SCAN": 0.63, "HSE06": 0.73, "DD-PBE0": 0.75, "HISS": 0.92, "HSE06, relaxed": 0.73}, "barrier's_range_across_methods": {"eV": 0.28, "percent_of_their_mean": 37}, "repeats": [{"method": "Exact exchange with RPA correlation in our DFT code, on r²SCAN's orbitals, with a screening cutoff of 200 eV and at the same k-point and structures. The program warns of so coarse a mesh, but in one InGaZnO₄ cell a 2×2×2 one moved a level and two barriers by under 0.01 eV (about 1% of a barrier).", "barrier_eV": 0.7}], "zero-point_change_eV": -0.02, "rates": {"100 °C": {"prefactor_THz": 31.0, "log10_of_the_rate_per_second": {"r²SCAN": 4.9, "HSE06": 3.6, "DD-PBE0": 3.3, "HISS": 1.1, "HSE06, relaxed": 3.6}, "range_in_decades": 3.8, "H's_rate_over_D's": 0.9}, "250 °C": {"prefactor_THz": 35.0, "log10_of_the_rate_per_second": {"r²SCAN": 7.4, "HSE06": 6.5, "DD-PBE0": 6.3, "HISS": 4.7, "HSE06, relaxed": 6.5}, "range_in_decades": 2.7, "H's_rate_over_D's": 1.0}, "400 °C": {"prefactor_THz": 38.0, "log10_of_the_rate_per_second": {"r²SCAN": 8.8, "HSE06": 8.1, "DD-PBE0": 7.9, "HISS": 6.7, "HSE06, relaxed": 8.1}, "range_in_decades": 2.1, "H's_rate_over_D's": 1.1}}}, {"hop": "from H on metal to a hydroxyl", "saddles_on_the_way": 2, "H_moves_Å": [1.79], "film's_change": {"furthest_move": "O by 1.21 Å", "move_over_0.5_Å": "9 O, 3 In and 2 Ga", "bonds_broken": "4 In–O and 1 Zn–O", "bonds_made": "4 In–O and 3 Ga–O"}, "saddle": {"its_unstable_mode_moves_most": "H", "hydrogen": [{"nearest_O_Å": 1.568, "its_metals": "In at 1.78 Å (3 O)", "Bader_charge_e": -0.05}], "atoms_within_3.5_Å_of_the_moving_H_xyz": "H 0.00 0.00 0.00; O 1.43 -0.64 0.02; In -1.72 -0.05 0.43; In 0.60 -2.32 -0.74; Ga 2.52 0.41 1.07; O 1.54 1.75 1.97; O 1.39 -0.43 -2.78; O -2.29 -1.62 1.69; O -3.00 -0.43 -1.30; Zn 0.39 1.23 -3.07; O 3.12 1.16 -0.64; O -2.92 1.49 1.10; O -1.22 0.80 3.17", "imaginary_wavenumber_cm⁻¹": 468}, "end": {"hydrogen_is": "a hydroxyl", "hydrogen": [{"nearest_O_Å": 0.97, "next_O_Å": 2.47, "between_those_O_Å": 2.64, "nearest_O's_metals": "Ga at 1.91 Å (5 O), In at 2.17 Å (5 O)", "Bader_charge_e": 0.55}], "trapped_electrons": {"of_the_highest_filled_level": "In with 3 O has 26% (and gains 0.82 e), In with 5 O has 8% (and gains 0.19 e)", "closest_of_those_metals": "In–In at 3.03 Å, against 3.43 in the perfect film"}}, "end_over_the_start_eV": {"r²SCAN": -0.07, "HSE06": 0.01, "DD-PBE0": 0.06, "HISS": 0.39, "HSE06, relaxed": -0.01}, "barrier_eV": {"r²SCAN": 0.83, "HSE06": 0.91, "DD-PBE0": 0.93, "HISS": 1.09, "HSE06, relaxed": 0.91}, "barrier's_range_across_methods": {"eV": 0.26, "percent_of_their_mean": 28}, "zero-point_change_eV": -0.06, "rates": {"100 °C": {"prefactor_THz": 12.0, "log10_of_the_rate_per_second": {"r²SCAN": 1.8, "HSE06": 0.8, "DD-PBE0": 0.5, "HISS": -1.7, "HSE06, relaxed": 0.7}, "range_in_decades": 3.5, "H's_rate_over_D's": 1.5}, "250 °C": {"prefactor_THz": 8.0, "log10_of_the_rate_per_second": {"r²SCAN": 4.9, "HSE06": 4.2, "DD-PBE0": 3.9, "HISS": 2.4, "HSE06, relaxed": 4.1}, "range_in_decades": 2.5, "H's_rate_over_D's": 1.3}, "400 °C": {"prefactor_THz": 6.9, "log10_of_the_rate_per_second": {"r²SCAN": 6.6, "HSE06": 6.0, "DD-PBE0": 5.8, "HISS": 4.7, "HSE06, relaxed": 6.0}, "range_in_decades": 2.0, "H's_rate_over_D's": 1.3}}, "notes": ["At the end, in r²SCAN, the highest filled level lies over the conduction edge or within 0.3 eV of it, so in a larger cell the band may take its electrons."]}]}], "note_on_the_runs": "A run of rough relaxations has up to four, with the time of all and the steps of the longest.", "run_times": ["rough r²SCAN relaxations of a search, in our DFT code, 17 runs (175 atoms): 103 to 581 s each on 8 vCPUs (AMD EPYC, Intel Xeon).", "rough r²SCAN bands, with their saddles and descents, in our DFT code, 64 runs (175 atoms): 136 to 2,410 s each on 8 vCPUs (AMD EPYC, AMD EPYC 9755, Intel Xeon).", "r²SCAN saddle search and single point, in our DFT code, 6 runs (175 atoms): 210 to 520 s each on 8 vCPUs (AMD EPYC, AMD EPYC 9755, Intel Xeon).", "single points in HSE06, DD-PBE0, HISS, with the search for lower states, in our DFT code, 9 runs (175 atoms): 38 to 45 s each on one H200.", "HSE06 saddle search and single point, in our DFT code, 4 runs (175 atoms): 27 to 30 s each on one H200.", "r²SCAN relaxation and single point, in our DFT code, 5 runs (175 atoms): 177 to 299 s each on 8 vCPUs (AMD EPYC).", "HSE06 relaxation and single point, in our DFT code, 5 runs (175 atoms): 21 to 34 s each on one H200.", "the whole cell's rough r²SCAN force constants, by finite differences, in our DFT code, 5 runs (175 atoms): 169 to 205 s each on one H200.", "single point with r²SCAN, then the RPA, in our DFT code, 3 runs (175 atoms): 92 to 97 s each on one H200.", "a rough r²SCAN saddle and its descents, in our DFT code, 2 runs (175 atoms): 954 to 979 s each on 4 vCPUs (Intel Xeon).", "rough r²SCAN relaxations of a search, in our DFT code, 6 runs (175 atoms): 406 to 2,473 s each on 4 vCPUs (AMD EPYC 9755, Intel Xeon).", "the whole cell's rough r²SCAN force constants, by finite differences, in our DFT code, 2 runs (175 atoms): 217 to 228 s each on one H100.", "single points in HSE06, DD-PBE0, HISS, with the search for lower states, in our DFT code (175 atoms): 48 s on one H100.", "HSE06 saddle search and single point, in our DFT code (175 atoms): 32 s on one H100.", "single point with r²SCAN, then the RPA, in our DFT code (175 atoms): 115 s on one H100."]}